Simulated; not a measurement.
{"material": "amorphous Sb₇Se₉₃", "family": "infrared chalcogenide glasses", "design": {"base": "Se", "second": "Sb", "second_percent": 7, "third": null, "third_percent": 0, "fourth": null, "fourth_percent": 0}, "nominal_atomic_percent": {"Sb": 7.0, "Se": 93.0}, "method": "One cell of this glass. A learned potential (a NEP) made a melt of about 101 atoms at 1400 K. The DFT code then cooled it on r²SCAN+rVV10's own forces, from 1200 to 300 K at 14 K/ps under 0.3 GPa, at Γ, with large-core PAW datasets, a cutoff of 300 eV, a smearing of 0.15 eV, steps of 10 fs and a loose convergence of the electrons. It then relaxed the atoms and the volume at 0 K, with its usual datasets. One cell's values scatter about the glass's. The load was chosen to bring six trial glasses near their measured densities when a learned potential cooled them. So fast a quench leaves more disorder than a real glass has, and the composition may really crystallise or unmix. The DFT code calculated the cells in r²SCAN+rVV10 at Γ, without spin. A cell counts as relaxed if no force is over 0.15 eV/Å. A learned potential proposes how the ions follow a strain or a field, and directions in which it slides are pinned. That can leave one cell's modulus a fifth too high. The moduli are Voigt's averages, an upper bound. Neighbours are counted within 0.4 Å of the sum of their covalent radii but not across four-membered rings, and their means are over the atoms. The mean bond length averages each kind of bond's median. The formation energy is from the elements' crystals, in the same build and at the same cutoff but on their own k-meshes, with no correction. The electrons' responses are plain r²SCAN's. ε∞ and the Born charges are by perturbation theory, on a shifted 2×2×2 mesh. The spectrum is the DFT code's, of independent electrons on a 2×2×2 mesh, with the empty bands raised by HSE06's shift. Tauc's line is fitted where α is 100,000 to 400,000 per cm. The index is at 1550 nm, from that spectrum alone. The index leaves out the defects' absorption, below the Tauc gap or under 0.25 eV in r²SCAN. From that cut up to the foot of the range of Tauc's fit, or to 0.2 eV above the cut if that is higher, ε₂ is capped by a curve of Tauc's form, (1 − cut/E)², which is scaled to meet the spectrum there, so that ε₂ falls to zero with no step. That shape is a choice. The cut, and the share of ε₂ that the cap keeps, are the whole glass's. A nearly gapless cell's index can be a fifth from the others'. In plain r²SCAN this cell's gap is 1.30 eV at Γ, but 1.21 eV on the spectrum's mesh, so a gap at Γ overstates its band gap.", "check_against_measurements": "None of these values has been checked against measurements.", "atoms_in_the_cell": {"Sb": 6, "Se": 92}, "density_g_per_cm3": 4.269, "youngs_modulus_gpa": null, "mean_coordination": 2.061, "mean_bond_length_angstrom": 2.399, "formation_energy_ev_per_atom": 0.045, "static_dielectric_constant": 8.288, "refractive_index": 2.615, "tauc_gap_ev": null, "bulk_modulus_gpa": null, "shear_modulus_gpa": null, "electronic_dielectric_constant": 6.972, "hse06_gap_between_levels_at_gamma_ev": 1.788, "failures": [], "structure_relaxed_by_dft": {"cubic_cell_side_angstrom": 14.597, "positions_angstrom": {"Sb": [[8.492, 11.062, 9.934], [1.228, 4.065, 8.83], [10.892, 3.775, 10.844], [0.625, 7.211, 13.949], [12.366, 7.356, 11.408], [14.342, 4.541, 5.135]], "Se": [[5.052, 5.545, 10.387], [12.255, 0.191, 6.329], [6.241, 11.714, 4.196], [6.812, 13.066, 9.976], [2.106, 8.64, 12.322], [5.361, 11.514, 13.017], [3.938, 5.316, 5.947], [3.163, 1.189, 5.353], [3.807, 2.095, 10.881], [14.132, 5.971, 8.207], [10.505, 7.296, 13.298], [8.507, 8.347, 2.571], [3.896, 5.457, 12.397], [9.907, 13.691, 11.968], [6.079, 2.726, 13.488], [11.764, 9.703, 10.326], [9.618, 9.995, 1.321], [1.719, 12.824, 3.701], [3.443, 6.934, 9.22], [8.6, 6.701, 12.07], [11.484, 7.004, 6.177], [8.994, 10.879, 7.353], [9.331, 6.039, 6.188], [11.054, 6.049, 9.626], [14.051, 2.489, 9.95], [5.65, 2.376, 1.182], [8.648, 4.196, 2.756], [2.072, 7.703, 1.462], [7.408, 12.032, 13.947], [13.171, 5.316, 1.844], [2.549, 10.64, 4.192], [13.308, 8.924, 14.456], [10.703, 12.942, 0.659], [6.008, 1.534, 7.991], [11.682, 8.121, 4.13], [14.198, 2.744, 12.263], [10.012, 0.418, 5.649], [0.592, 2.634, 6.781], [10.838, 4.226, 3.945], [5.443, 12.183, 8.285], [0.58, 2.236, 2.796], [6.374, 13.779, 5.29], [12.934, 9.384, 8.306], [14.172, 13.054, 14.266], [3.848, 10.859, 0.201], [2.092, 10.79, 13.285], [4.687, 10.246, 9.335], [12.484, 4.35, 12.825], [1.471, 11.346, 7.921], [13.255, 3.156, 1.39], [5.26, 5.496, 2.334], [4.385, 7.333, 7.155], [6.39, 6.135, 0.432], [1.624, 4.203, 3.356], [1.975, 12.686, 9.796], [3.338, 2.003, 1.265], [11.676, 2.259, 3.404], [14.523, 13.564, 10.536], [7.508, 9.251, 6.575], [8.825, 14.296, 7.557], [4.491, 10.741, 5.463], [6.731, 9.205, 10.111], [4.726, 7.219, 13.743], [3.202, 14.293, 0.743], [13.669, 12.078, 12.162], [1.475, 14.001, 5.662], [11.225, 14.52, 10.182], [10.899, 10.33, 4.331], [6.767, 3.738, 7.724], [3.73, 1.62, 8.585], [8.737, 10.032, 13.733], [4.204, 14.522, 11.767], [12.59, 12.535, 6.829], [2.315, 14.265, 13.184], [0.294, 8.224, 2.91], [8.196, 7.356, 7.77], [9.663, 1.262, 9.086], [14.142, 10.101, 1.743], [9.393, 1.098, 13.057], [6.102, 4.425, 5.584], [8.232, 0.457, 2.253], [12.376, 14.508, 0.043], [10.077, 13.706, 2.794], [6.245, 9.098, 2.23], [0.81, 6.598, 6.311], [5.152, 7.655, 3.611], [6.964, 0.724, 12.772], [9.073, 2.477, 1.295], [8.696, 4.36, 12.148], [4.816, 0.421, 3.971], [12.887, 11.548, 4.699], [0.648, 9.327, 8.757]]}}, "notes_on_the_results": {"why_null": "Values of tauc_gap_ev that aren't known to be sound are left out. Values of youngs_modulus_gpa, bulk_modulus_gpa and shear_modulus_gpa that aren't known to be sound are left out."}, "run_times": ["melt and quench on a learned NEP in LAMMPS, and an anneal on PET-MAD-S 1.6, of which only 4 hot melts are used here, 6 runs (98 to 104 atoms): 976 to 1,473 s each on 4 vCPUs (AMD EPYC).", "r²SCAN+rVV10 dynamics in the DFT code, for one of a quench's four stages, 16 runs (98 to 104 atoms): 144 to 265 s each on one H200.", "r²SCAN+rVV10 relaxation, 4 runs (98 to 104 atoms): 210 to 493 s each on 8 vCPUs (AMD EPYC).", "r²SCAN optical spectrum and HSE06 levels in the DFT code, 4 runs (98 to 104 atoms): 181 to 255 s each on 16 vCPUs (AMD EPYC).", "r²SCAN+rVV10 elastic constants in the DFT code, with the ions' moves proposed by the learned potential PET-MAD-S 1.6, 4 runs (98 to 104 atoms): 162 to 591 s each on 16 vCPUs (AMD EPYC, Intel Xeon).", "r²SCAN response to a field in the DFT code, 4 runs (98 to 104 atoms): 392 to 1,361 s each on 16 vCPUs (AMD EPYC, Intel Xeon).", "r²SCAN+rVV10 force constants in the DFT code, along moves proposed by the learned potential PET-MAD-S 1.6, 4 runs (98 to 104 atoms): 170 to 296 s each on 16 vCPUs (AMD EPYC, Intel Xeon)."]}